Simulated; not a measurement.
{"formula": "Pt9GaSn2", "space_group": "P4/mmm", "property": "Mössbauer parameters", "of": {"nucleus": "119Sn"}, "method": {"name": "r²SCAN", "program": "dft", "known_error": "In our tests its isomer shifts missed 27 measured ones by 0.12 mm/s on average, and its splittings were typically a quarter off, and too large for tin(II)."}, "notes": ["The parameters are for atoms at rest. Velocities are for the γ ray of 23.87 keV. The splitting has the sign of eQVzz, for the excited level's tabulated quadrupole moment Q of −132 mb (Stone, IAEA, INDC(NDS)-0833, 2021).", "The isomer shift is against CaSnO₃ or SnO₂, from the density at the nucleus by a straight line that is fitted to the measured shifts of 27 sites. How well it ranks similar crystals hasn't been tested.", "Spin–orbit coupling is left out, which can move the gradients at and beside Pt and Sn. In our tests it moved some heavy elements' by next to nothing, and Bi's in Bi₂Se₃ by over half."], "structure": {"cell": {"a": 3.989, "c": 11.946}, "sites": [["Pt", "1a", 0, 0, 0], ["Pt", "2e", 0, 0.5, 0.5], ["Pt", "2g", 0, 0, 0.3306], ["Pt", "4i", 0, 0.5, 0.1591], ["Ga", "1c", 0.5, 0.5, 0], ["Sn", "2h", 0.5, 0.5, 0.3281]], "relaxed_in": "r²SCAN", "starting_structure": "a calculated one from the Alexandria database"}, "values": {"sites": {"Sn": {"isomer_shift_mm_per_s": 1.44, "quadrupole_splitting_mm_per_s": -0.09, "Vzz_1e21_V_per_m2": 1.05, "asymmetry": 0, "Vzz_axis": "along c"}}}, "ground_state": {"method": "r²SCAN", "program": "dft", "energy_above_hull_meV_per_atom": 0, "magnetic_order": "none"}, "notes_on_the_results": {"notes": ["By Löwdin's projections, Sn's valence shell holds 1.45 s and 2.56 p electrons, of which the p orbital along the axis of Vzz holds 0.85 electrons, and the two across it 0.86 each on average. These counts move charge from anions to cations, so they compare only between sites with like neighbours, and to about 0.03 electron. In our tests an imbalance of under 0.2 electron followed the gradient poorly. In a few test crystals an s electron was worth about +3.6 mm/s of shift, and a p electron −0.4."]}, "run_times": {"this_property": ["r²SCAN single point with electric field gradients (12 atoms, 968 k-points): 7 s on 16 vCPUs (AMD EPYC).", "r²SCAN single point with electric field gradients (12 atoms, 486 k-points): 25 s on 4 vCPUs (AMD EPYC).", "r²SCAN single point (12 atoms, 486 k-points): 36 s on 4 vCPUs (AMD EPYC).", "Together these used 5.9 vCPU-minutes."]}}